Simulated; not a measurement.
{"formula": "AgInSe2", "space_group": "I-42d", "property": "thermal expansion", "method": {"name": "the quasi-harmonic approximation to first order (Grüneisen's relation), by finite displacements in r²SCAN+rVV10", "program": "The DFT code for the forces and stresses, with our own scripts for the phonons and their sums", "known_error": "In our test of r²SCAN on 31 insulators without moments, mostly simple and all bonded in three dimensions, which left out unsettled results, the mean coefficient near 300 K was typically 9% from the measured one, and nine in ten were within 20%."}, "notes": ["The remaining notes are on the crystal's structure and ground state.", "r²SCAN+rVV10 puts Cu's and Ag's filled d levels too high, so such a compound's gap is typically 0.6 to 1.1 eV too narrow, and can close."], "structure": {"cell": {"a": 6.124, "c": 11.774}, "sites": [["Ag", "4a", 0, 0, 0], ["In", "4b", 0, 0, 0.5], ["Se", "8d", 0.2556, 0.25, 0.125]], "relaxed_in": "r²SCAN+rVV10", "starting_structure": "a measured one from the Crystallography Open Database"}, "values": {"mean_linear_expansion_at_300_K_1e-6_per_K": null}, "ground_state": {"method": "r²SCAN+rVV10", "program": "dft", "energy_above_hull_meV_per_atom": 0, "magnetic_order": "none"}, "notes_on_the_results": {"notes": ["The expansion isn't settled, since at the few wavevectors that were calculated some modes change so steeply with strain that by 300 K the terms which this first-order theory leaves out are large. The mode most at fault lies at 23 cm⁻¹, with 59% of its kinetic energy on Ag, and has a Grüneisen parameter of −8.7. Taken at face value it gives a mean linear coefficient of 1.7 × 10⁻⁶/K. The numbers that follow may be far off, and aren't counted as results. The phonons are frozen waves at 6 special wavevectors, in supercells of up to 32 atoms, with the crystal pulled and pushed by up to 0.8%. The wavevectors were chosen by the learned potentials PET-OMAD and PET-MAD, which give 0.0 and 2.6 × 10⁻⁶/K for the mean coefficient, on structures that the potentials relaxed and DFT didn't.", "At 300 K the mean linear coefficient is 1.7 × 10⁻⁶/K: 4.9 across c and −4.8 along c. The mean coefficient is −1.3 at 100 K, 1.1 at 200 K, 1.9 at 400 K, 2.0 at 500 K, 2.1 at 700 K, 2.1 at 1000 K and 2.2 at 1300 K, and averages 2.0 from 300 to 1000 K. The modes and the stiffness are kept as at 0 K, so above 300 K a real crystal's coefficient usually rises further than these do.", "At 300 K the coefficient is the mean Grüneisen parameter, 0.19, times the heat capacity, 1.44 J/(K cm³), over three times the bulk modulus, 53.5 GPa by Reuss's bound, all at the volume that zero-point motion gives at 0 K. The first two multiply to the thermal pressure coefficient, by which the pressure rises at fixed volume: 0.27 MPa/K. The full quasi-harmonic approximation, which lets the crystal soften as it swells, gives 1.7 × 10⁻⁶/K, and in insulators tends to overshoot.", "The lowest third of the modes, at 38 cm⁻¹ on average and with 43% of their kinetic energy on Ag, have a Grüneisen parameter of −2.62, and add −8.1 × 10⁻⁶/K to the mean coefficient. For the middle third (127 cm⁻¹, 51% on Se) those are 1.88 and 5.7, and for the highest (201 cm⁻¹, 70% on Se) 1.44 and 4.1. Each parameter may be off by 0.4 or more.", "Modes with a negative Grüneisen parameter, which stiffen as the crystal swells, take 8.2 × 10⁻⁶/K from the mean coefficient, which is 83% of what the rest adds. They lie at 30 cm⁻¹ on average, with 52% of their kinetic energy on Ag.", "If the cell were held, the thermal pressure would grow by 0.32 across c and 0.18 along c, in MPa/K. The compliances that turn that into strain, at the volume of 0 K, are S₁₁ + S₁₂ = 27.9, S₁₃ = −22.1 and S₃₃ = 51.3 per TPa.", "Zero-point motion changes the static crystal's volume by +0.31%, and warming to 300 K by a further −0.06%, which makes 27.67 Å³ per atom. That takes the bulk modulus from the static crystal's 54.2 GPa to 53.6. The heat capacity at 300 K is 24.0 J/(K·mol of atoms) at constant volume, and 24.0 at constant pressure.", "In DFT the crystal passes our test of stability at the wavevectors that give these numbers, near the volume that zero-point motion gives it. It is stable throughout the zone in the learned potentials PET-OMAD, PET-MAD and PET-OMat, on structures that the potentials relaxed and DFT didn't. Left out are defects, melting and other changes of phase, and any anharmonicity beyond the modes' shift with strain.", "A separate calculation of its harmonic spectrum, by frozen waves, found no imaginary mode at its own wavevectors."]}, "run_times": {"this_property": ["The learned potential PET-OMAD, relaxation, and quasi-harmonic phonons in supercells (8-atom unit cell): 1.9 min on 4 vCPUs (AMD EPYC).", "The learned potential PET-MAD, relaxation, and quasi-harmonic phonons in supercells (8-atom unit cell): 2.9 min on 4 vCPUs (AMD EPYC).", "The learned potential PET-OMat, relaxation, and quasi-harmonic phonons in supercells (8-atom unit cell): 1.9 min on 4 vCPUs (AMD EPYC).", "r²SCAN+rVV10 single point, 12 runs (8 atoms, 245 k-points): 56 s to 2.0 min each on 4 vCPUs, summing to 16 min.", "r²SCAN+rVV10 single point, 292 runs (32 atoms): from 2.2 min (72 k-points) to 9.8 min (70 k-points) on 16 vCPUs, summing to 18 h.", "Together these used 291 vCPU-hours."]}}